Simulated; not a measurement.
{"formula": "Ba4Pd2PtO10", "space_group": "P2_1/c", "property": "spin–orbit splittings at the band edges", "method": {"name": "r²SCAN with spin–orbit coupling", "program": "dft", "known_error": "In our tests on 11 semiconductors with no atom heavier than tellurium, r²SCAN's split-off energies were typically 5% under the measured ones (in Carrier and Wei, arXiv:cond-mat/0403409), while its gaps are usually too narrow, and its spin splittings have had only one test against measurement (Sakano et al., arXiv:1205.3005)."}, "notes": ["The bands, and so the gap, were made self-consistent with spin–orbit coupling, with no atom moved.", "The crystal has an inversion, which with time reversal keeps every level twofold, so no band's spins are split.", "Coordinates of k are in the reciprocal axes of the conventional cell.", "The remaining notes are on the crystal's structure and ground state.", "In our tests on compounds of Rh, Ir, Pd, Pt or Au with oxygen or a halogen, the gap in r²SCAN was typically 30 to 50% narrower than HSE06's, which may itself be too wide."], "structure": {"cell": {"a": 7.246, "b": 13.456, "c": 5.733, "beta": 111.71}, "sites": [["Ba", "4e", 0.0725, 0.1405, 0.5221], ["Ba", "4e", 0.4731, 0.1106, 0.2267], ["Pd", "4e", 0.2599, 0.6547, 0.6522], ["Pt", "2a", 0, 0, 0], ["O", "4e", 0.0576, 0.1484, 0.0034], ["O", "4e", 0.2165, 0.5485, 0.3835], ["O", "4e", 0.2172, 0.5298, 0.8347], ["O", "4e", 0.2523, 0.7234, 0.9592], ["O", "4e", 0.4478, 0.1517, 0.7163]], "relaxed_in": "r²SCAN", "starting_structure": "a guess, made by putting other elements into another crystal's structure, and relaxing or resizing it with learned potentials"}, "values": {"r²SCAN_gap_without_the_coupling_eV": 1.16, "r²SCAN_gap_with_the_coupling_eV": 1.09, "valence_top_at": "zone-boundary point k = (0.5, 0, 0)", "conduction_bottom_at": "zone-boundary point k = (0.5, 0, 0)", "valence_spin_splitting_meV": 0, "valence_spin_splitting_coefficient_α_eV_Å": 0, "conduction_spin_splitting_meV": 0, "conduction_spin_splitting_coefficient_α_eV_Å": 0}, "ground_state": {"method": "r²SCAN", "program": "dft", "energy_above_hull_meV_per_atom": 11, "magnetic_order": "none"}, "notes_on_the_results": {"notes": ["Without the coupling, neither edge is a threefold level that lies clear of the other bands, so no split-off energy is given.", "The remaining notes are on the crystal's structure and ground state.", "The crystal's relaxation began in space group Pc with 34 atoms in the primitive cell, and ended within 0.03 Å of the higher symmetry of space group P2_1/c."]}, "run_times": {"this_property": ["r²SCAN+SOC single point with band energies (34 atoms, 24 k-points, with a search for the band edges over many further k-points): 44 s on 16 vCPUs (AMD EPYC)."]}}